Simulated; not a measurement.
{"formula": "Ag2BeGeS4", "space_group": "I-4", "property": "infrared spectrum", "method": {"name": "r²SCAN, from the harmonic vibrations at Γ and the Born charges", "program": "dft", "known_error": "In our tests of r²SCAN on 200 measured infrared and Raman lines of 41 crystals, half of the frequencies were within 1.6% and nine in ten within 7%, soft ones worst, but no intensity was compared with a measurement."}, "notes": ["By symmetry, the optical modes are 3A, seen in Raman spectra alone; and 6B + 6E, seen in both Raman and infrared spectra.", "The lines are at their harmonic, transverse frequencies. Stability away from Γ wasn't calculated. Only some are described one by one, mostly the strongest. Intensities are areas, averaged over directions and for a mole of the formula as it's written. A relative one has the largest as 100. Brackets give the direction of the field that is absorbed. Only the main shares of the kinetic energy are given. A line with no motion named may still stretch bonds.", "The remaining notes are on the crystal's structure and ground state.", "r²SCAN puts Cu's and Ag's filled d levels too high, so such a compound's gap is typically 0.6 to 1.1 eV too narrow, and can close."], "structure": {"cell": {"a": 5.668, "c": 9.839}, "sites": [["Ag", "2a", 0, 0, 0], ["Ag", "2c", 0, 0.5, 0.25], ["Be", "2b", 0, 0, 0.5], ["Ge", "2d", 0, 0.5, 0.75], ["S", "8g", 0.1941, 0.2425, 0.6193]], "relaxed_in": "r²SCAN", "starting_structure": "a calculated one, made by putting other elements into a structure from the Materials Project or the Crystallography Open Database and relaxing it with the learned potential PET-OMat"}, "values": {"infrared_active_lines": 12, "strongest_line_cm-1": 512, "its_intensity_km_per_mol": 1155, "total_intensity_km_per_mol": 2875, "highest_polar_longitudinal_frequency_cm-1": 542, "lines": [{"frequency_cm-1": 37, "symmetry": "E (⊥ c)", "relative_intensity": 0, "raman_active": true, "kinetic_energy": "Ag 83%"}, {"frequency_cm-1": 113, "symmetry": "E (⊥ c)", "relative_intensity": 3, "raman_active": true, "kinetic_energy": "Ag 46%, Ge 30%, S 22%"}, {"frequency_cm-1": 217, "symmetry": "E (⊥ c)", "relative_intensity": 12, "raman_active": true, "kinetic_energy": "S 68%, Ge 16%"}, {"frequency_cm-1": 219, "symmetry": "B (∥ c)", "relative_intensity": 17, "raman_active": true, "kinetic_energy": "S 74%, Ge 21%"}, {"frequency_cm-1": 223, "symmetry": "E (⊥ c)", "relative_intensity": 6, "raman_active": true, "kinetic_energy": "S 77%"}, {"frequency_cm-1": 374, "symmetry": "B (∥ c)", "relative_intensity": 16, "raman_active": true, "kinetic_energy": "S 71%, Ge 28%", "motion": "stretches Ge–S"}, {"frequency_cm-1": 377, "symmetry": "E (⊥ c)", "relative_intensity": 47, "raman_active": true, "kinetic_energy": "S 73%, Ge 27%", "motion": "stretches Ge–S"}, {"frequency_cm-1": 474, "symmetry": "B (∥ c)", "relative_intensity": 48, "raman_active": true, "kinetic_energy": "Be 83%, S 17%", "motion": "stretches Be–S"}, {"frequency_cm-1": 512, "symmetry": "E (⊥ c)", "relative_intensity": 100, "raman_active": true, "kinetic_energy": "Be 85%", "motion": "stretches Be–S"}], "all_absorbing_lines_cm-1": [37, 58, 76, 113, 217, 219, 223, 276, 374, 377, 474, 512], "their_relative_intensities": [0, 0, 0, 3, 12, 17, 6, 0, 16, 47, 48, 100]}, "ground_state": {"method": "r²SCAN", "program": "dft", "energy_above_hull_meV_per_atom": 0, "magnetic_order": "none"}, "notes_on_the_results": {"notes": ["The Born charges, as means over directions and each element's atoms, are 1.04 for Ag, 1.90 for Be, 3.03 for Ge and −1.75 for S."]}, "run_times": {"this_property": ["r²SCAN DFPT Γ-point phonons, permittivity and Born charges with their ground state (8 atoms, 5×5×5 k-mesh, 6×6×6 k-mesh for the field's response in a reduced basis): 1.9 min on 16 vCPUs (AMD EPYC)."]}}